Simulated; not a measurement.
{"formula": "Sr2CuO2Br2", "space_group": "I4/mmm", "property": "relaxed structure and ground state", "method": {"name": "r²SCAN+U+rVV10 (U = 3 eV on Cu)", "program": "dft", "in_general": "The crystal is relaxed with density functional theory in a plane-wave PAW code, using r²SCAN+U+rVV10, with spin. That is r²SCAN, a meta-GGA functional, with the nonlocal rVV10 term for dispersion forces and Dudarev's U of 1.4 eV on Ti, 1 eV on V, 1 eV on Cr, 1.7 eV on Mn, 2.5 eV on Fe, 2.3 eV on Co, 2.4 eV on Ni, 2.7 eV on Mo, 3 eV on W and 3 eV on Cu. DFT starts from a learned potential's guess (PET-MAD or PET-OMat) where that lies near the starting structure, and from the starting structure too where the guess goes far. A few collinear magnetic orders are tried wherever a moment survives, and the relaxation keeps the starting symmetry unless such an order, or an order of the orbitals, lowers it. All this is at 0 K, for perfectly ordered crystals, without zero-point energy or spin–orbit coupling. Each U acts on the metal's d orbitals, made orthogonal to its neighbours' orbitals. Shinagawa et al. fitted the values to oxides' enthalpies and cathodes' voltages (2026, arXiv:2611.35542), and we refitted V's and Fe's to measured enthalpies, since theirs act on other orbitals and are too strong on these. With a U the d electrons can settle in several states. So where a magnetic ion's electrons have a choice of orbitals, or a magnet has little or no gap, the DFT code searches for the lowest state within the cell. Where its orbitals have less symmetry than the crystal, the atoms are free to follow. Bonding puts some charge into orbitals that are formally empty, most often under 0.4 of an electron for each orbital and spin, but up to about 0.75 in those that point at the anions around trivalent or tetravalent Mn or Ni. So a d shell's printed occupations add up to more than its ion's count, by about 0.3 for a divalent ion in an oxide, 1 for a trivalent one, 2 for a tetravalent one, and 2 to 4.5 where it is formally empty. Cu's U is our own, since Shinagawa et al.'s fit couldn't tell it from zero. We chose 3 eV since it fits the measured enthalpies of Cu's mono- and dihalides together, and suits its oxides' gaps. Monovalent Cu's occupations add up to a little under 10, and trivalent Cu's can come close to divalent Cu's.", "caveats": ["The reference energies of O₂, F₂, Cl₂ and each metal with a U, and most values of U, were fitted to measured formation enthalpies, which may have included this crystal's.", "Copper's U was chosen here to suit its halides' measured enthalpies and its oxides' gaps, which may have included this crystal's."]}, "caution": "Some of these results are doubtful; see the notes after them.", "values": {"volume_Å3_per_atom": 19.39, "density_g_per_cm3": 5.27, "formation_energy_eV_per_atom": -2.248, "band_gap_eV": 1.19, "least_direct_gap_eV": 1.84, "magnetic_order": "antiferromagnetic", "net_spin_moment_μB_per_formula_unit": 0.0, "largest_atomic_spin_moment_μB": 0.58}, "structure": {"cell": {"a": 3.983, "c": 17.116}, "sites": [["Sr", "4e", 0, 0, 0.403], ["Cu", "2a", 0, 0, 0], ["O", "4c", 0, 0.5, 0], ["Br", "4e", 0, 0, 0.1778]], "relaxed_in": "r²SCAN+U+rVV10 (U = 3 eV on Cu)", "starting_structure": "a calculated one from the Materials Project", "before_relaxation": {"space_group": "I4/mmm", "cell": {"a": 3.994, "c": 18.932}, "sites": [["Sr", "4e", 0, 0, 0.4101], ["Cu", "2a", 0, 0, 0], ["O", "4c", 0, 0.5, 0], ["Br", "4e", 0, 0, 0.1679]]}}, "notes_on_the_results": {"notes": ["Relaxed Sr₂CuO₂Br₂: space group I4/mmm, 7 atoms in the primitive cell, 19.39 Å³ per atom, 5.27 g/cm³", "Neighbours: Sr has 4 O at 2.59 Å, 5 Br (4 at 3.14 and 1 at 3.86 Å), 4 Cu at 3.27 Å and 1 Sr at 3.32 Å. Cu has 4 O at 1.99 Å and 2 Br at 3.04 Å [CuO₄Br₂ octahedron, uneven bonds]. O has 2 Cu at 1.99 Å (180° apart) and 4 Sr at 2.59 Å. Br has 1 Cu at 3.04 Å and 5 Sr (4 at 3.14 and 1 at 3.86 Å). The shortest Cu–Cu distance is 3.98 Å.", "The strongest bonds, judged by their lengths, form layers, and the shortest contact between those is Br–Br at 3.75 Å.", "Formation energy: −2.248 eV per atom, from fcc Sr (space group Fm-3m, ferromagnetic in r²SCAN+rVV10, unlike the real metal; the moments lower it by about 8 meV per atom), Cu's fitted energy, O₂'s fitted energy and solid Br₂ (space group Cmce).", "Magnetism: antiferromagnetic, with no net moment. Spins are opposed in all of the Cu–Cu pairs at 3.98 Å and in none at 5.63 Å. The spins form alternating (110) layers, 2.8 Å apart. The pairs that O bridges at over 140° are Cu–O–Cu at 3.98 Å (180°), all opposed. The moments within atomic spheres, whose radii are about 0.4 of each atom's shortest bond and so grow with it, are Cu ±0.58 μB.", "This is the lowest state found from nine collinear starts. On the structure relaxed from parallel spins, rougher runs with fewer k-points give the states these energies in meV per Cu, by the share of Cu–Cu pairs that are opposed: this order (all at 3.99 Å and half at 9.00 Å), −163; half at 3.99 Å and half at 9.00 Å, −75; parallel (0.4 μB on Cu), 0; none at 3.99 Å and all at 9.00 Å, 0.0. With each relaxed and with the full k-points, this state lies 165 meV per Cu below parallel spins. The list leaves out the state without moments, which lies at +57. In the list, the states at 0 and 0.0 are metals.", "Occupations of the d shells' natural orbitals, out of 1 for each spin, with U = 3 eV on Cu: Cu, majority 1.00 × 3, 0.98, 0.97 and minority 1.00 × 3, 0.98, 0.43.", "These electrons may settle in several states, and this is the lowest that a search found in this cell.", "Band gap (r²SCAN+U+rVV10): 1.19 eV, indirect. The least direct gap is 1.84 eV. That is in the zone of the magnetic cell, which is twice as large as the crystal's primitive cell and folds its bands."]}, "run_times": {"this_calculation": ["r²SCAN+U+rVV10 single point, 13 runs: from 8 s (7 atoms, 128 k-points, light settings) to 44 s (14 atoms, 24 k-points, spin-polarised, light settings) on 4 vCPUs (Intel Xeon), summing to 5.9 min.", "r²SCAN+U+rVV10 single point, 2 runs (14 atoms, 100 k-points, spin-polarised, light settings): 12 to 13 s each on 16 vCPUs.", "r²SCAN+U+rVV10 search for the lowest filling of the orbitals, 2 runs (spin-polarised, light settings): 20 s (14 atoms, 15 k-points) and 29 s (7 atoms, 25 k-points) on 4 vCPUs (Intel Xeon).", "r²SCAN+U+rVV10 relaxation, 3 runs (spin-polarised): from 70 s (14 atoms, 160 k-points, 5 steps) to 2.2 min (7 atoms, 400 k-points, 10 steps) on 16 vCPUs, summing to 5.1 min.", "r²SCAN+U+rVV10 single point with band energies, 2 runs (14 atoms, 160 k-points, spin-polarised): 18 s (bands at 21 k-points) and 41 s (bands at 45 k-points) on 16 vCPUs (Intel Xeon).", "Together these used 2.2 vCPU-hours."]}}